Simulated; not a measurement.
{"formula": "Cs3Ho3PuS8", "space_group": "R-3m", "property": "refractive index and optical absorption", "method": {"name": "r²SCAN+rVV10 by independent particles, moved to HSE06's gap, without excitons, local fields, phonons or spin–orbit coupling", "program": "our DFT code", "known_error": "We have no test on magnets or with 4f electrons held in the core, and in our tests on 54 other crystals with direct gaps over 1.2 eV, it missed the refractive index measured below the gap by 3% on average."}, "notes": ["Spin–orbit coupling, which is left out, splits a partly filled f shell, and may change the gap and this spectrum markedly.", "The onsets share the error of HSE06's gap. We have no test on such magnets, and in our tests on four magnetic dioxides of actinides HSE06 missed the measured gap by 0.3 eV on average.", "Coordinates of k are in the reciprocal axes of the conventional cell.", "The remaining notes are on the crystal's structure and ground state.", "Ho is calculated as trivalent, with its 4f electrons held in the core, so their moment and levels are left out. Its PAW file is pslibrary's, regenerated with an added f projector that was set by agreement with VASP.", "A partly filled 5f shell has several states in r²SCAN, and a calculation can end in one that is up to 0.1 eV per atom above the lowest, with another gap and another ranking of the magnetic orders.", "r²SCAN puts the filled 5f levels of plutonium too high and the empty ones too low, so the real gap may be much wider than r²SCAN's.", "The ground state's values with spin–orbit coupling are our DFT code's without it, plus the changes that VASP finds in r²SCAN, since our DFT code can't add it with our PAW files that hold 4f electrons in the core.", "r²SCAN+rVV10 can choose the wrong magnetic order, or give one to a crystal that really has none."], "caution": "Some of these results are doubtful; see the notes after them.", "structure": {"cell": {"a": 7.995, "c": 24.378}, "sites": [["Cs", "9d", 0.5, 0, 0.5], ["Ho", "9e", 0.5, 0, 0], ["Pu", "3a", 0, 0, 0], ["S", "6c", 0, 0, 0.2733], ["S", "18h", 0.165, 0.835, 0.0595]], "relaxed_in": "r²SCAN+rVV10", "starting_structure": "a calculated one from the Alexandria database"}, "values": {"refractive_index_at_long_wavelengths": 2.15, "electronic_permittivity": 4.64, "refractive_index_at_589_nm": 2.37, "refractive_index_at_589_nm_by_polarisation": {"across c": 2.48, "along c": 2.13}, "birefringence_at_long_wavelengths": 0.161, "birefringence_at_589_nm": 0.358, "abbe_number": null, "onset_of_direct_absorption_at_1_per_μm_eV": 2.14, "onset_above_band_gap_eV": 0.2, "onset_of_direct_absorption_at_10_per_μm_eV": 3.98, "direct_absorption_at_589_nm_per_μm": 0.19, "efficiency_of_an_ideal_solar_cell_0.5_μm_thick_by_direct_absorption_percent": 17.2}, "ground_state": {"method": "r²SCAN+rVV10", "program": "our DFT code", "energy_above_hull_meV_per_atom": 7, "magnetic_order_without_4f_moments": "ferromagnetic", "kind_of_order_is_decided_in_this_method": false}, "notes_on_the_results": {"notes": ["Every transition is moved up by 1.13 eV, which makes the least direct gap 2.08 eV, as in HSE06. The band gap in HSE06 is 1.94 eV, and without phonons nothing is absorbed between the two.", "The transition across r²SCAN+rVV10's least direct gap, at the zone-boundary point k = (0, 0.5, 1), is forbidden or nearly so: its Kane energy 2|p|²/m is under 0.01 eV. The first transition at that point whose mean Kane energy is 1 eV or more lies 2.23 eV higher.", "Some polarisation reaches 1 per μm at 2.13 eV, and at 3.56 eV all of them do, a spread of 1.43 eV. By axis, it is first reached at 2.13 eV across c and 3.53 eV along c.", "Up to 9 eV, the mean ε₂, smoothed by 0.1 eV, has peaks of 0.80 at 2.5 eV, 0.90 at 3.1 eV, 4.3 at 5.3 eV and 6.8 at 8.4 eV.", "Light of 589 nm lies above the direct gap, so the index there is the real part of a complex one, which we haven't tested and which can change fast with the wavelength. The mean index rises by 0.0251 from 656 to 486 nm, for an Abbe number of 54.8, which doesn't count, since the crystal absorbs at or near those wavelengths.", "Sunlight (AM1.5G) offers 16.0 mA/cm² above the band gap of 1.94 eV, of which a film 500 nm thick on a mirror, with no reflection at its front, absorbs 11.5 by direct transitions. With only the radiative loss of a perfect absorber with that gap, a film's efficiency would be 17.2%. That is as uncertain as the absorption near the edge.", "The shift exceeds the gap that it corrects, so the strength of the absorption near the edge is uncertain. Where that absorption is strong, the index is uncertain too, even at long wavelengths. In a magnet one shift for all transitions is crude, and those within an ion's own shell, which colour many such crystals, are missing. Its magnetic order, with its orbitals, has less symmetry than the given structure, and so adds to any difference between polarisations. Domains, or warmth, would average that part out. With Pu, spin–orbit coupling could lower the edge by anything from almost nothing to about 1.2 eV, and no value from this spectrum is corrected for that. If p, d or f levels of Pu form a band edge, spin–orbit coupling mixes them, which can brighten a weak or forbidden transition, though not one that parity forbids, and can shrink the spread between polarisations. The 4f electrons of Ho are held in the core, so every transition from or to them is missing, and the real crystal can absorb light below these onsets. r²SCAN+rVV10 misplaces the f levels of Pu, so the transitions from or to them are unreliable.", "The order of its spins splits polarisations that the given structure makes alike, so the spread of the onsets is unsure, and the birefringence may owe something to that order.", "The remaining notes are on the crystal's structure and ground state.", "The ground state's moments on plutonium are the spins alone, without the orbital moments that spin–orbit coupling brings. The real moments on plutonium, and their order, may be quite different, or they may vanish.", "The magnetic order is undecided, since the lowest states are too close to rank with confidence.", "The gap depends on the order: in r²SCAN+rVV10 and on the same k-points, another state, with opposed spins and no net moment, has a gap that is 0.13 eV wider.", "The ground state's band edges weren't searched for again with spin–orbit coupling, so its gap with that may be too wide."]}, "run_times": {"this_property": ["Our DFT code, HSE06 single point with band energies, 2 runs (15 atoms, 16 k-points, bands at 4 k-points, spin-polarised): 11 to 15 min each on 16 vCPUs (Intel Xeon).", "Our DFT code, PBEsol+U single point, 3 runs (15 atoms, 9 k-points, spin-polarised): 17 s to 1.7 min each on 4 vCPUs (Intel Xeon), summing to 3.1 min.", "Our DFT code, PBEsol+U search for the lowest filling of the orbitals (15 atoms, 9 k-points, spin-polarised, light settings): 3.0 min on 4 vCPUs (Intel Xeon).", "Our DFT code, r²SCAN+rVV10 single point with independent-particle optics, 2 runs (15 atoms, 84 k-points, spin-polarised): 94 s (1 k-point for the optics, 51 empty bands) and 8.4 min (106 empty bands, k·p interpolation between the k-points) on 16 vCPUs.", "Together these used 9.9 vCPU-hours."]}}